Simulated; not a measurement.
{"material": "amorphous Si₅₆Mg₃₂Y₁₂ oxide", "nominal_atomic_percent": {"Mg": 12.21, "O": 61.83, "Si": 21.37, "Y": 4.58}, "how_its_cells_were_made": "The learned potential PET-MAD-S 1.6 cooled 6 melts of about 98 atoms (starting temperature 3400 to 4100 K) at 76 to 90 K/ps, with its pressure corrected to DFT's, to 45% of their starting temperature, and then to 300 K in a few ps. VASP, in r²SCAN+rVV10 without spin, then relaxed each glass's atoms and volume at 0 K. Springs kept the hot anions from pairing. So fast a quench leaves more disorder than a real glass has, and the composition may really crystallise or unmix.", "cell": "Number 2 of 6. One cell's values scatter about the glass's.", "atoms_in_the_cell": {"Mg": 12, "O": 60, "Si": 21, "Y": 4}, "structure": {"method": "A learned potential's quench, last relaxed in r²SCAN+rVV10 by our DFT code.", "cubic_cell_side_angstrom": 10.656, "positions_angstrom": {"Mg": [[5.85, 3.2, 5.79], [10.27, 1.4, 5.62], [7.26, 6.5, 5.67], [3.15, 2.7, 7.42], [6.11, 3.62, 0.01], [6.13, 1.58, 8.52], [5.68, 8.84, 9.36], [3.76, 10.42, 1.07], [1.58, 6.37, 6.53], [9.3, 4.48, 6.59], [1.78, 1.09, 10.13], [5.52, 9.54, 3.73]], "O": [[1.58, 8.18, 5.98], [8.7, 7.89, 5.73], [5.29, 2.68, 1.6], [9.35, 1.49, 3.92], [5.69, 10.26, 0.12], [6.93, 0.82, 2.17], [0.79, 6.16, 3.02], [1.3, 6.16, 8.54], [10.61, 5.5, 5.53], [8.8, 0.08, 6.38], [6.25, 2.94, 3.86], [6.78, 10.26, 7.87], [7.41, 7.93, 9.58], [4.4, 8.85, 2.16], [7.05, 8.29, 3.31], [4.57, 0.74, 3.29], [5.62, 6.54, 1.79], [6.74, 10.47, 4.97], [3.92, 2.85, 5.55], [0.41, 10.28, 5.37], [10.61, 9.19, 7.93], [7.18, 5.68, 3.59], [9.98, 2.0, 1.35], [7.9, 5.58, 7.52], [2.94, 10.24, 9.77], [10.26, 4.21, 9.17], [7.23, 5.34, 10.1], [8.18, 6.84, 1.37], [3.95, 4.15, 0.22], [3.4, 4.65, 7.64], [2.03, 10.06, 2.3], [10.22, 2.78, 7.03], [5.35, 6.06, 8.38], [4.28, 9.1, 7.85], [5.61, 5.11, 5.93], [3.19, 3.41, 2.86], [4.36, 7.61, 10.4], [6.9, 1.88, 10.32], [1.08, 5.52, 0.35], [9.6, 6.63, 9.82], [10.05, 9.47, 2.59], [6.08, 7.85, 6.43], [4.21, 1.18, 8.1], [8.31, 3.57, 2.48], [2.11, 4.59, 4.78], [2.17, 10.5, 7.15], [2.98, 1.7, 0.84], [0.39, 10.52, 0.35], [6.77, 1.86, 6.71], [6.11, 3.65, 8.6], [0.94, 8.0, 1.05], [8.44, 10.59, 0.26], [3.68, 6.91, 6.53], [1.74, 1.89, 4.63], [10.03, 1.58, 9.46], [4.14, 9.21, 5.14], [3.03, 6.53, 1.62], [1.64, 2.49, 8.71], [8.06, 4.03, 5.23], [0.04, 3.72, 3.36]], "Si": [[0.2, 5.66, 9.6], [6.93, 0.53, 0.54], [5.76, 1.72, 2.86], [2.78, 3.12, 4.43], [4.58, 8.33, 6.4], [9.62, 2.6, 2.82], [7.02, 6.92, 2.51], [4.36, 7.48, 1.36], [0.63, 4.99, 4.16], [4.54, 5.6, 6.98], [0.66, 9.5, 1.67], [3.39, 10.44, 8.25], [6.73, 5.13, 8.51], [9.75, 0.85, 0.23], [0.06, 2.76, 8.55], [1.41, 6.58, 1.6], [0.91, 9.43, 6.69], [8.09, 6.75, 10.42], [7.19, 0.35, 6.43], [7.49, 4.08, 3.77], [3.68, 3.02, 1.37]], "Y": [[8.82, 9.57, 4.34], [8.55, 8.72, 7.67], [2.45, 10.46, 4.39], [3.28, 5.8, 9.67]]}}, "density": {"method": "The volume that VASP's r²SCAN+rVV10 gave after the learned potential's quench.", "known_error": "It was 4% from the measured density (root mean square) in 45 oxide glasses and dense films.", "g_per_cm3": 3.02}, "thermal_conductivity": {"method": "Calculated by the harmonic theory of Allen and Feldman, in r²SCAN+rVV10 without spin, by our plane-wave PAW DFT code. That relaxed the cell's atoms again at its volume, to 0.003 eV/Å, and found its force constants by perturbation theory, at 500 eV and Γ. They were interpolated to 4×4×4 wavevectors, with the long-ranged forces of the Born charges. A mode's diffusivity sums its couplings to the others by the heat flux, and we gave that sum's delta function a Gaussian's standard deviation of 1.4 meV, which is four spacings of the lower half of the modes. The modes have Bose–Einstein statistics, and the structure is frozen at every temperature. Anharmonicity, the long free paths of sound waves, any electrons' heat and a film's interfaces are left out.", "known_error": "It usually reads low, and it failed its check on films. For about 55 bulk oxide glasses at room temperature, it gave a median 0.8 of the measured value, and 0.65 to 1.1 for eight in ten. About a quarter of those were measured as diffusivities, which we multiplied by our own heat capacities. For 19 oxide and nitride films the median was 0.8 too, but that range was 0.5 to 1.6, and it predicted the changes between one laboratory's films no better than assuming none. In–Zn and In–Ga–Zn oxides read 0.45 to 0.75, and no oxide of Hf or Zr could be checked. Other temperatures are nearly unchecked, and the cold values can be much lower still, as Si₃N₄'s was at 100 K.", "at_300_k_w_per_m_k": 0.969, "along_x_y_and_z_at_300_k_w_per_m_k": [0.936, 0.978, 0.993], "by_temperature_w_per_m_k": {"100 K": 0.476, "150 K": 0.673, "200 K": 0.808, "250 K": 0.901, "300 K": 0.969, "400 K": 1.06, "500 K": 1.11, "600 K": 1.15}}, "dielectric_response": {"method": "Perturbation theory in r²SCAN+rVV10 by our DFT code, on a shifted 2×2×2 mesh, with the ions' part from the harmonic modes at Γ. One soft mode can dominate that part in a cell.", "known_error": "These weren't themselves checked against measurements. In 356 oxide cells both constants were a median 2% above those of a method in VASP, whose static constant erred by about 25% against measured oxides. That one was 1.6 to 1.8 times too high for five of nine films with much La or Zr, and only 0.4 to 0.6 of the four highest measured constants, those of Nb₂O₅, SrTa₂O₆, LaLuO₃ and a bismuth borate.", "electronic_dielectric_constant": 2.64, "static_dielectric_constant": 8.01, "mean_born_charges_e": {"Mg": 2.08, "O": -1.75, "Si": 3.14, "Y": 3.49}}, "run_times": ["r²SCAN+rVV10 relaxation, perturbation theory with a field and Allen–Feldman sums in our DFT code (97 atoms): 399 s on 16 vCPUs (AMD EPYC)."]}